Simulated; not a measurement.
{"formula": "Na4DyEr3Se8", "space_group": "R-3m", "property": "relaxed structure and formation energy", "method": {"name": "r²SCAN+rVV10", "program": "our DFT code"}, "notes": ["A learned potential took the relaxation's first steps, and DFT finished it. No distortion of lower symmetry was looked for, except any that an order of spins or orbitals brings, so the crystal may be unstable against one.", "The hull is built from a list of measured and predicted phases of these elements, in the same method. Most of those were relaxed by a learned potential and then loosely by DFT, which in a few left the potential's cell as it was.", "A label such as Na1 counts that element's sites, in the structure's order.", "The formation energy is relative to bcc Na, hcp Dy (taken without spin, though weak 5d moments would lower that metal by about 20 meV per atom in r²SCAN with 4f frozen), hcp Er (taken without spin, though weak 5d moments would lower that metal by about 20 meV per atom in r²SCAN with 4f frozen) and trigonal Se.", "Our list of phases has no other structure of this formula, so none was compared.", "Dy and Er are calculated as trivalent, with their 4f electrons held in the core, so those moments and levels are left out. Their PAW files are pslibrary's, regenerated with an added f projector that was set by agreement with VASP.", "Holding 4f in the core leaves false steps in formation energy from one lanthanide to the next. The energy above the hull mostly cancels these steps. A frozen 4f shell overstates the lanthanides' contraction. In our r²SCAN tests against measured cells, insulators' volumes were typically 2% too large with Pr or Nd and 1 to 2% too small with Dy to Tm, against 0.5% too large with Y, La or Lu.", "The gap in r²SCAN+rVV10 is usually too narrow, but the 4f levels that are left out, above all Pr's and Tb's, can really lie inside a wide gap, and make the real one narrower still."], "caution": "Some of these results are doubtful; see the notes after them.", "values": {"formation_energy_eV_per_atom": -1.992, "energy_above_hull_meV_per_atom": 0, "band_gap_eV": 2.2, "density_g_per_cm3": 5.84, "volume_Å3_per_atom": 24.67, "magnetic_order_without_4f_moments": "none", "dimensions_of_bonding": 3, "is_polar": false, "nearest_neighbours_Å": {"Er–Se": 2.83, "Dy–Se": 2.85, "Na–Se": 2.98}, "neighbours": {"Na1": "6 Se at 2.98 Å [NaSe₆ octahedron, angles 86 to 94°]", "Na2": "6 Se at 2.99 Å [NaSe₆ octahedron, angles 86 to 94°]", "Dy": "6 Se at 2.85 Å [DySe₆ octahedron]", "Er": "6 Se at 2.83 Å [ErSe₆ octahedron]", "Se1": "3 Er at 2.83 Å and 3 Na at 2.99 Å", "Se2": "2 Er at 2.83 Å, 1 Dy at 2.85 Å and 3 Na (1 at 2.98 and 2 at 2.99 Å)"}, "lowest_mixture_of_other_formulas": [{"formula": "NaErSe2", "space_group": "R-3m", "share_of_atoms": 0.75, "formation_energy_eV_per_atom": -1.991, "structure_is_from": "the Materials Project"}, {"formula": "NaDySe2", "space_group": "R-3m", "share_of_atoms": 0.25, "formation_energy_eV_per_atom": -1.995, "structure_is_from": "the Materials Project"}], "energy_above_that_mixture_meV_per_atom": 0}, "structure": {"cell": {"a": 8.152, "c": 20.581}, "sites": [["Na", "3a", 0, 0, 0], ["Na", "9e", 0.5, 0, 0], ["Dy", "3b", 0, 0, 0.5], ["Er", "9d", 0.5, 0, 0.5], ["Se", "6c", 0, 0, 0.2435], ["Se", "18h", 0.1657, 0.8343, 0.0895]], "relaxed_in": "r²SCAN+rVV10", "before_relaxation": {"source": "a calculated one from the Alexandria database", "space_group": "R-3m", "cell": {"a": 8.241, "c": 21.016}, "sites": [["Na", "3a", 0, 0, 0], ["Na", "9e", 0.5, 0, 0], ["Dy", "3b", 0, 0, 0.5], ["Er", "9d", 0.5, 0, 0.5], ["Se", "6c", 0, 0, 0.2424], ["Se", "18h", 0.1658, 0.8342, 0.0906]]}}, "notes_on_the_results": {"notes": ["Through its 6 Se, Na1 shares edges with 6 Na and 6 Er, and corners with 6 Dy. Through its 6 Se, Na2 shares edges with 6 Na, 2 Dy and 4 Er, and corners with 6 Er. Through its 6 Se, Dy shares edges with 6 Na and 6 Er, and corners with 6 Na. Through its 6 Se, Er shares edges with 6 Na, 2 Dy and 4 Er, and corners with 6 Na.", "No moments survive from a start with parallel spins.", "Whether the band gap is direct is left open, since the calculated cell is nearly 4 copies of a smaller one, whose bands it folds together."], "on_the_method": {"known_error": "On compounds with a large volume per atom in our tests, it missed measured formation enthalpies by 0.06 eV per atom and volumes by 1.7% on average. Its competing phases and elements may have used any of our builds. Put on one zero, their energies agreed within 0.13 meV per atom in nine of ten, but about one magnetic run in fifty ended in another state."}}, "run_times": {"relaxation_and_ground_state": ["The learned potential PET-OMat, first guess at the structure, which DFT may not use (16 atoms): 14 s on 4 vCPUs (AMD EPYC).", "Our DFT code, r²SCAN+rVV10 single point, 2 runs (16 atoms): 20 s (3×3×3 k-mesh, spin-polarised) and 30 s (100 k-points) on 4 vCPUs (Intel Xeon).", "Our DFT code, r²SCAN+rVV10 relaxation (16 atoms, 3×3×3 k-mesh, 5 steps): 7 s on 16 vCPUs (Intel Xeon).", "Our DFT code, r²SCAN+rVV10 single point with band energies (16 atoms, 3×3×3 k-mesh, bands at 35 k-points): 8 s on 16 vCPUs (Intel Xeon).", "Our DFT code, r²SCAN+rVV10 single point with band energies (16 atoms, 3×3×3 k-mesh, bands at 3 k-points): 16 s on 4 vCPUs (Intel Xeon).", "Together these used 9.3 vCPU-minutes."]}}